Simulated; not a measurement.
{"formula": "Na3BP2O8", "space_group": "C2/c", "property": "electric field gradients and quadrupole couplings", "method": {"name": "r²SCAN", "program": "dft", "known_error": "In our tests on 74 crystals, 83 quadrupole couplings of various elements lay typically 10% from the measured ones, and within 25% four times in five, though small ones can be far off."}, "notes": ["The gradients are for atoms at rest. Vzz is the tensor's principal value of largest size. A coupling is the size of eQVzz/h, for the isotope's tabulated quadrupole moment Q (Stone, IAEA, INDC(NDS)-0833, 2021). A site's number counts its element's sites in the structure's order.", "The remaining notes are on the crystal's structure and ground state.", "The gap in r²SCAN is typically 20 to 30% too narrow, by our tests."], "caution": "Some of these results are doubtful; see the notes after them.", "values": {"sites": {"Na1": {"Vzz_1e21_V_per_m2": -1.4, "asymmetry": 0.59, "isotope": "23Na", "quadrupole_coupling_size_MHz": 3.52, "highest_NQR_line_MHz": 1.86}, "Na2": {"Vzz_1e21_V_per_m2": 0.94, "asymmetry": 0.22, "isotope": "23Na", "quadrupole_coupling_size_MHz": 2.36, "highest_NQR_line_MHz": 1.19}, "Na3": {"Vzz_1e21_V_per_m2": -1.59, "asymmetry": 0.5, "isotope": "23Na", "quadrupole_coupling_size_MHz": 4.0, "highest_NQR_line_MHz": 2.08}, "Na4": {"Vzz_1e21_V_per_m2": 0.49, "asymmetry": 0.12, "isotope": "23Na", "quadrupole_coupling_size_MHz": 1.24, "highest_NQR_line_MHz": 0.623}, "B": {"Vzz_1e21_V_per_m2": -0.27, "asymmetry": 0.97, "Vzz_axis": "at 27° to its shortest bond (to O)", "isotope": "11B", "quadrupole_coupling_size_MHz": 0.262, "highest_NQR_line_MHz": 0.15}, "P1": {"Vzz_1e21_V_per_m2": -5.09, "asymmetry": 0.76}, "P2": {"Vzz_1e21_V_per_m2": -4.59, "asymmetry": 0.67}, "O1": {"Vzz_1e21_V_per_m2": 12.0, "asymmetry": 0.45, "isotope": "17O", "quadrupole_coupling_size_MHz": 7.45, "highest_NQR_line_MHz": 2.16}, "O2": {"Vzz_1e21_V_per_m2": 8.07, "asymmetry": 0.13, "isotope": "17O", "quadrupole_coupling_size_MHz": 5.0, "highest_NQR_line_MHz": 1.49}, "O3": {"Vzz_1e21_V_per_m2": 7.88, "asymmetry": 0.11, "isotope": "17O", "quadrupole_coupling_size_MHz": 4.88, "highest_NQR_line_MHz": 1.46}, "O4": {"Vzz_1e21_V_per_m2": 8.04, "asymmetry": 0.07, "isotope": "17O", "quadrupole_coupling_size_MHz": 4.98, "highest_NQR_line_MHz": 1.49}, "O5": {"Vzz_1e21_V_per_m2": 7.85, "asymmetry": 0.14, "isotope": "17O", "quadrupole_coupling_size_MHz": 4.86, "highest_NQR_line_MHz": 1.45}, "O6": {"Vzz_1e21_V_per_m2": 10.9, "asymmetry": 0.63, "isotope": "17O", "quadrupole_coupling_size_MHz": 6.77, "highest_NQR_line_MHz": 1.9}, "O7": {"Vzz_1e21_V_per_m2": 11.8, "asymmetry": 0.46, "isotope": "17O", "quadrupole_coupling_size_MHz": 7.3, "highest_NQR_line_MHz": 2.11}, "O8": {"Vzz_1e21_V_per_m2": 11.3, "asymmetry": 0.56, "isotope": "17O", "quadrupole_coupling_size_MHz": 6.98, "highest_NQR_line_MHz": 1.99}}}, "structure": {"cell": {"a": 12.571, "b": 10.264, "c": 10.155, "beta": 92.29}, "sites": [["Na", "4e", 0, 0.0403, 0.25], ["Na", "4e", 0, 0.6491, 0.25], ["Na", "8f", 0.0877, 0.3854, 0.3808], ["Na", "8f", 0.2467, 0.391, 0.7317], ["B", "8f", 0.1343, 0.1104, 0.9988], ["P", "8f", 0.0857, 0.142, 0.5421], ["P", "8f", 0.16, 0.3708, 0.0614], ["O", "8f", 0.035, 0.1235, 0.9196], ["O", "8f", 0.0954, 0.1606, 0.3957], ["O", "8f", 0.0969, 0.4411, 0.1627], ["O", "8f", 0.1297, 0.401, 0.9198], ["O", "8f", 0.1316, 0.2502, 0.6249], ["O", "8f", 0.1349, 0.0059, 0.5881], ["O", "8f", 0.1514, 0.2196, 0.0901], ["O", "8f", 0.2193, 0.0953, 0.9056]], "relaxed_in": "r²SCAN", "starting_structure": "a measured one from the Crystallography Open Database"}, "ground_state": {"method": "r²SCAN", "program": "dft", "energy_above_hull_meV_per_atom": 0, "magnetic_order": "none"}, "notes_on_the_results": {"notes": ["By Löwdin's projections, B's p orbital along the axis of Vzz holds 0.60 electrons, and the two across it 0.58 each on average. These counts move charge from anions to cations, so they compare only between sites with like neighbours, and to about 0.03 electron. In our tests an imbalance of under 0.2 electron followed the gradient poorly.", "Where the asymmetry is near 1, Vzz's sign and axis say little."]}, "run_times": {"this_property": ["r²SCAN single point with electric field gradients (56 atoms, 60 k-points): 19 s on 16 vCPUs (AMD EPYC).", "r²SCAN single point (56 atoms, 60 k-points): 38 s on 16 vCPUs (AMD EPYC).", "Together these used 15 vCPU-minutes."]}}